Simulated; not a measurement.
{"formula": "Ni2Pd5Al", "space_group": "Pbam", "property": "electric field gradients and quadrupole couplings", "method": {"name": "r²SCAN", "program": "our DFT code", "known_error": "In our tests on 74 crystals, none a known magnet or with a U, 83 quadrupole couplings lay typically 10% from the measured ones, but small ones can be far off, and in four salts with nearly degenerate d orbitals Fe's Mössbauer splittings were mostly 1.6 to 3 times too large."}, "notes": ["The gradients are for atoms at rest. Vzz is the tensor's principal value of largest size. A coupling is the size of eQVzz/h, for the isotope's tabulated quadrupole moment Q (Stone, IAEA, INDC(NDS)-0833, 2021). A site's number counts its element's sites in the structure's order.", "The gradient at Ni is less sure than the known error says. In our repeats of gradients over 0.3 × 10²¹ V/m² that passed our other checks, our DFT code's and VASP's sizes differed by over a quarter at 17 of 48 sites of Ni and 12 of 44 of Ir, against 4% of all others.", "The gradients are those of the magnetic state, whose order, uneven filling of the orbitals or slight distortion can give a site a gradient or an asymmetry that the structure's symmetry forbids. Where it makes a site's atoms differ, the largest is given. An NQR line leaves out the hyperfine field of that order, which would split it.", "The remaining notes are on the crystal's structure and ground state.", "r²SCAN can give a metal moments that are too large, or that the real one lacks, and can choose the wrong order."], "caution": "Some of these results are doubtful; see the notes after them.", "structure": {"cell": {"a": 5.299, "b": 10.405, "c": 3.998}, "sites": [["Ni", "4g", 0.1901, 0.1342, 0], ["Pd", "2b", 0, 0, 0.5], ["Pd", "4g", 0.1911, 0.3895, 0], ["Pd", "4h", 0.0793, 0.7388, 0.5], ["Al", "2d", 0, 0.5, 0.5]], "relaxed_in": "r²SCAN", "starting_structure": "a calculated one from the Alexandria database"}, "values": {"sites": {"Ni": {"Vzz_1e21_V_per_m2": -5.72, "asymmetry": 0.03, "isotope": "61Ni", "quadrupole_coupling_size_MHz": 22.4, "highest_NQR_line_MHz": 11.2}, "Pd1": {"Vzz_1e21_V_per_m2": 4.38, "asymmetry": 0.18, "isotope": "105Pd", "quadrupole_coupling_size_MHz": 69.9, "highest_NQR_line_MHz": 20.8}, "Pd2": {"Vzz_1e21_V_per_m2": 2.17, "asymmetry": 0.32, "isotope": "105Pd", "quadrupole_coupling_size_MHz": 34.6, "highest_NQR_line_MHz": 10.2}, "Pd3": {"Vzz_1e21_V_per_m2": -2.77, "asymmetry": 0.44, "isotope": "105Pd", "quadrupole_coupling_size_MHz": 44.2, "highest_NQR_line_MHz": 12.8}, "Al": {"Vzz_1e21_V_per_m2": 1.39, "asymmetry": 0.64, "Vzz_axis": "at 62° to its shortest bond (to Pd)", "isotope": "27Al", "quadrupole_coupling_size_MHz": 4.92, "highest_NQR_line_MHz": 1.38}}}, "ground_state": {"method": "r²SCAN", "program": "our DFT code", "energy_above_hull_meV_per_atom": 44, "magnetic_order": "antiferromagnetic"}, "notes_on_the_results": {"notes": ["By Löwdin's projections, Al's p orbital along the axis of Vzz holds 0.73 electrons, and the two across it 0.77 each on average. These counts move charge from anions to cations, so they compare only between sites with like neighbours, and to about 0.03 electron. In our tests an imbalance of under 0.2 electron followed the gradient poorly.", "The gradient at Pd1, Pd2 and Pd3 is what is left of large parts that cancel. In our repeats of gradients over 0.3 × 10²¹ V/m² that passed our other checks, our DFT code's and VASP's sizes differed by over a quarter at 3 of 36 sites of Pd and 12 of 55 of Pt.", "At Ni, Pd1, Pd2 and Pd3, a coarser mesh of k-points may change the gradient by up to a quarter, or by 0.04 × 10²¹ V/m² where it is small."]}, "run_times": {"this_property": ["Our DFT code, r²SCAN single point with electric field gradients, 2 runs (32 atoms, spin-polarised): 2.2 min (120 k-points) and 3.6 min (240 k-points) on 16 vCPUs (Intel Xeon).", "Our DFT code, r²SCAN single point (32 atoms, 210 k-points, spin-polarised): 2.2 min on 16 vCPUs (AMD EPYC).", "Together these used 2.1 vCPU-hours."]}}